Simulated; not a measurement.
{"formula": "AgCoF4", "space_group": "P-1", "property": "effective masses", "method": {"name": "r²SCAN+U without spin–orbit coupling or phonons, as the bare bands' conductivity masses, averaged over each edge's carriers at 300 K", "program": "The DFT code and BoltzTraP2 26.3.1"}, "notes": ["A carrier's mass is the harmonic mean over directions.", "The distance to the next band is the least at one k-point, among the states within 0.1 eV of the edge.", "The moments are held in their order, which a real crystal may have lost at 300 K. Another order, even of nearly the same energy, can halve or double a heavy mass.", "Values are capped at 50 mₑ. A heavier mass is only rough, and the interpolation's noise can make it far too light.", "These masses can depend strongly on the U, and with the same U two codes differed by a quarter in one of our tests. Real carriers in such a crystal may hop as small polarons, which are left out.", "The remaining notes are on the crystal's structure and ground state.", "In our tests on five chlorides and bromides, the gap in r²SCAN with a U was up to 1.5 eV too narrow. We have tested no fluoride, whose gap may be several eV too narrow.", "r²SCAN+U can choose the wrong magnetic order, or give one to a crystal that really has none.", "With a U, an order of the d orbitals can distort a crystal far more than it really does."], "caution": "Some of these results are doubtful; see the notes after them.", "structure": {"cell": {"a": 3.973, "b": 5.96, "c": 7.038, "alpha": 79.27, "beta": 89.73, "gamma": 89.85}, "sites": [["Ag", "2i", 0.2479, 0.4103, 0.272], ["Co", "2i", 0.2498, 0.1112, 0.8303], ["F", "2i", 0.249, 0.3305, 0.5998], ["F", "2i", 0.2496, 0.9141, 0.1223], ["F", "2i", 0.2505, 0.3537, 0.9558], ["F", "2i", 0.2536, 0.8522, 0.7341]], "relaxed_in": "r²SCAN+U (U = 2.3 eV on Co)", "starting_structure": "a calculated one from the Alexandria database"}, "values": {"electron_mass_mₑ": "over 50", "electron_masses_by_direction_mₑ": {"at 4° from b": 26, "at 8° from the normal to the ab plane": "over 50", "at 7° from a": "over 50"}, "electron_density_of_states_mass_mₑ": 21, "effective_density_of_conduction_states_at_300_K_per_cm3": 2.4e+21, "distance_to_the_next_conduction_band_of_its_spin_eV": 0.0, "hole_mass_mₑ": 6.0, "hole_masses_by_direction_mₑ": {"at 2° from c": 2.1, "at 9° from the normal to the ac plane": "over 50", "at 9° from the normal to the bc plane": "over 50"}, "hole_density_of_states_mass_mₑ": 13, "effective_density_of_valence_states_at_300_K_per_cm3": 1.1e+21, "distance_to_the_next_valence_band_of_its_spin_eV": 0.01}, "ground_state": {"method": "r²SCAN+U", "program": "dft", "energy_above_hull_meV_per_atom": 62, "magnetic_order": "antiferromagnetic"}, "notes_on_the_results": {"notes": ["Electrons: 26.1 mₑ at 4° from b, 160 at 8° from the normal to the ab plane and 310 at 7° from a, with a harmonic mean of 63. Their density-of-states mass, with all bands and valleys, is 20.7 mₑ. At the edge's own wavevector, the next band of its spin lies 0.05 eV higher. Among the states within 0.1 eV of the edge, that vertical distance falls to zero.", "Holes: 2.09 mₑ at 2° from c, 71 at 9° from the normal to the ac plane and 150 at 9° from the normal to the bc plane, with a harmonic mean of 6.00. Their density-of-states mass, with all bands and valleys, is 12.5 mₑ. At the edge's own wavevector, the next band of its spin lies 0.08 eV lower. Among the states within 0.1 eV of the edge, that vertical distance falls to about 0.01 eV.", "The gap of these bands, 0.73 eV, is well under HSE06's, 1.99, but HSE06 can overstate the gaps of such compounds, so either may be the nearer.", "The magnetic cell is twice as large as the crystal's primitive cell. That folds the bands, so the next band can be the same one, brought from another wavevector.", "The remaining notes are on the crystal's structure and ground state.", "The crystal's structure is within 0.1 Å of space group P2_1/m.", "The crystal's relaxation began in space group C2/m with 12 atoms in the primitive cell, and didn't keep that symmetry.", "The crystal lies 62 meV per atom above another structure of this formula, one built by analogy with a form of AgPdF₄, in space group P2_1/c."], "on_the_method": {"known_error": "We have no test on magnets or on bands as narrow as its electrons' and holes', whose masses depend strongly on the functional and the U, and whose real carriers often hop as small polarons."}}, "run_times": {"this_property": ["r²SCAN+U single point with band energies, 6 runs (24 atoms, 120 k-points, spin-polarised): from 23 s (bands at 1 k-point) to 1.7 min (bands at 320 k-points) on 16 vCPUs (AMD EPYC), summing to 6.7 min.", "BoltzTraP2, band interpolation and Boltzmann transport (24 atoms, 20 bands, 620 irreducible k-points): 11 s on 4 vCPUs (Intel Xeon).", "Together these used 1.8 vCPU-hours."]}}